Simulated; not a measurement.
{"series": "H in the N vacancy → the vacancy + H on a nearby anion, in a cell of charge +2, at the vacancy that N11 leaves in a stack of Al₂O₃ on Al₀.₂₅Ga₀.₇₅N(0001), and in stacks of the same bonding, by the channel's share of Al", "what_changes": "the channel's share of Al", "about": "These values are gathered from the members' own records, and the series may have further members that aren't given here. A pair of members is compared in the methods that have both. The methods disagree on it if two put it in opposite orders, each by more than any stated margin, and it's otherwise too close to tell if one is within that margin. Signs are counted likewise. A percentage is null where the mean size is within the margin. Agreement between methods doesn't show that they're right.", "quantities": [{"quantity": "the barrier from the start, in eV", "methods_and_checks": [{"for": ["0%: a vacancy of N, with GaN"], "about": "Plane-wave PAW DFT, with waves that fade out about a cutoff of 510 eV and end at 561, the one k-point (¼, ¼, ¼) and 0.01 eV of Gaussian smearing. A learned potential proposed each route, and r²SCAN and HSE06 each relaxed its ends and its elastic band, unless a member's note says otherwise. The other hybrids are single points on HSE06's path, and the other functionals on r²SCAN's. Each member has its own lowest route, so the partner atoms can differ, as well as what the series changes. A route has a start and an end. Each is this route's own local minimum, with the reactants or the products side by side, and their lowest form can lie well under it. Against 10 measured activation energies of H₂'s reaction with dangling bonds and of the H's loss, with zero-point terms, HSE06 was 0.35 eV off on average (16% of their size). That missed our marks, but beat predicting no change between like cases. The others' mean misses were: HISS 0.36 eV (17%), r²SCAN 0.39 eV (18%). At the Si and Ge of a channel, its barriers counted from H₂ in the gas were on average 0.33 eV too low (21%), and its energies to free an H atom 0.48 eV too high (18%). Some of the measured barriers count from H₂ dissolved in the oxide, which could move that first error by 0.1 eV (6%) either way. Those are all in Si, SiGe, SiC or SiO₂, and no other material's, passivant's or step's energy was checked. On Al₂O₃ on GaN(0001): The disorder of so small a cell leaves a built-in field of about 0.9 V/nm in the film, in HSE06, which shifts its levels with depth. The Al₂O₃ has partly ordered, following the crystal, with its O in five planes, so it is no true glass, though its band edges are taken as the glass's."}, {"for": ["25%: a vacancy of N, with Al₀.₂₅Ga₀.₇₅N"], "about": "Plane-wave PAW DFT, with waves that fade out about a cutoff of 510 eV and end at 561, the one k-point (¼, ¼, ¼) and 0.01 eV of Gaussian smearing. A learned potential proposed each route, and r²SCAN and HSE06 each relaxed its ends and its elastic band, unless a member's note says otherwise. The other hybrids are single points on HSE06's path, and the other functionals on r²SCAN's. Each member has its own lowest route, so the partner atoms can differ, as well as what the series changes. A route has a start and an end. Each is this route's own local minimum, with the reactants or the products side by side, and their lowest form can lie well under it. Against 10 measured activation energies of H₂'s reaction with dangling bonds and of the H's loss, with zero-point terms, HSE06 was 0.35 eV off on average (16% of their size). That missed our marks, but beat predicting no change between like cases. The others' mean misses were: HISS 0.36 eV (17%), r²SCAN 0.39 eV (18%). At the Si and Ge of a channel, its barriers counted from H₂ in the gas were on average 0.33 eV too low (21%), and its energies to free an H atom 0.48 eV too high (18%). Some of the measured barriers count from H₂ dissolved in the oxide, which could move that first error by 0.1 eV (6%) either way. Those are all in Si, SiGe, SiC or SiO₂, and no other material's, passivant's or step's energy was checked. On Al₂O₃ on Al₀.₂₅Ga₀.₇₅N(0001): The disorder of so small a cell leaves a built-in field of about 0.6 V/nm in the film, in HSE06, which shifts its levels with depth. The Al₂O₃ has partly ordered, following the crystal, with its O in five planes, so it is no true glass, though its band edges are taken as the glass's."}], "members": [{"member": "0%: a vacancy of N, with GaN", "note": "In r²SCAN another route's end, with the products placed otherwise, lies 0.38 eV under this one's, so the barrier from there is that much higher. The two paths differ in whether Ga29–H286 and Al178–O217 change, so some of the functionals' spread may come from that.", "HSE06": 1.99, "HISS": 2.17, "r²SCAN": 2.0}, {"member": "25%: a vacancy of N, with Al₀.₂₅Ga₀.₇₅N", "note": "In r²SCAN another route's end, with the products placed otherwise, lies 0.48 eV under this one's, so the barrier from there is that much higher. The two paths differ in whether Ga29–H286 changes, so some of the functionals' spread may come from that.", "HSE06": 1.95, "HISS": 2.13, "r²SCAN": 1.97}], "agreement": {"margin": 0.05, "all methods": {"on_each_member's_sign": {"agree": 2, "disagree": 0}, "on_each_pair's_order": {"agree": 0, "disagree": 0, "too_close_to_tell": 1}}, "HISS against HSE06": {"on_each_member's_sign": {"agree": 2, "disagree": 0}, "on_each_pair's_order": {"agree": 0, "disagree": 0, "too_close_to_tell": 1}, "mean_difference": 0.18, "mean_absolute_difference_as_percent_of_the_mean_size": 9.1, "mean_absolute_difference_in_changes_between_members_as_percent_of_their_mean_size": null}, "r²SCAN against HSE06": {"on_each_member's_sign": {"agree": 2, "disagree": 0}, "on_each_pair's_order": {"agree": 0, "disagree": 0, "too_close_to_tell": 1}, "mean_difference": 0.015, "mean_absolute_difference_as_percent_of_the_mean_size": 0.8, "mean_absolute_difference_in_changes_between_members_as_percent_of_their_mean_size": null}}}, {"quantity": "the reverse barrier, in eV", "methods_and_checks": [{"for": ["0%: a vacancy of N, with GaN"], "about": "Plane-wave PAW DFT, with waves that fade out about a cutoff of 510 eV and end at 561, the one k-point (¼, ¼, ¼) and 0.01 eV of Gaussian smearing. A learned potential proposed each route, and r²SCAN and HSE06 each relaxed its ends and its elastic band, unless a member's note says otherwise. The other hybrids are single points on HSE06's path, and the other functionals on r²SCAN's. Each member has its own lowest route, so the partner atoms can differ, as well as what the series changes. A route has a start and an end. Each is this route's own local minimum, with the reactants or the products side by side, and their lowest form can lie well under it. Against 10 measured activation energies of H₂'s reaction with dangling bonds and of the H's loss, with zero-point terms, HSE06 was 0.35 eV off on average (16% of their size). That missed our marks, but beat predicting no change between like cases. The others' mean misses were: HISS 0.36 eV (17%), r²SCAN 0.39 eV (18%). At the Si and Ge of a channel, its barriers counted from H₂ in the gas were on average 0.33 eV too low (21%), and its energies to free an H atom 0.48 eV too high (18%). Some of the measured barriers count from H₂ dissolved in the oxide, which could move that first error by 0.1 eV (6%) either way. Those are all in Si, SiGe, SiC or SiO₂, and no other material's, passivant's or step's energy was checked. On Al₂O₃ on GaN(0001): The disorder of so small a cell leaves a built-in field of about 0.9 V/nm in the film, in HSE06, which shifts its levels with depth. The Al₂O₃ has partly ordered, following the crystal, with its O in five planes, so it is no true glass, though its band edges are taken as the glass's."}, {"for": ["25%: a vacancy of N, with Al₀.₂₅Ga₀.₇₅N"], "about": "Plane-wave PAW DFT, with waves that fade out about a cutoff of 510 eV and end at 561, the one k-point (¼, ¼, ¼) and 0.01 eV of Gaussian smearing. A learned potential proposed each route, and r²SCAN and HSE06 each relaxed its ends and its elastic band, unless a member's note says otherwise. The other hybrids are single points on HSE06's path, and the other functionals on r²SCAN's. Each member has its own lowest route, so the partner atoms can differ, as well as what the series changes. A route has a start and an end. Each is this route's own local minimum, with the reactants or the products side by side, and their lowest form can lie well under it. Against 10 measured activation energies of H₂'s reaction with dangling bonds and of the H's loss, with zero-point terms, HSE06 was 0.35 eV off on average (16% of their size). That missed our marks, but beat predicting no change between like cases. The others' mean misses were: HISS 0.36 eV (17%), r²SCAN 0.39 eV (18%). At the Si and Ge of a channel, its barriers counted from H₂ in the gas were on average 0.33 eV too low (21%), and its energies to free an H atom 0.48 eV too high (18%). Some of the measured barriers count from H₂ dissolved in the oxide, which could move that first error by 0.1 eV (6%) either way. Those are all in Si, SiGe, SiC or SiO₂, and no other material's, passivant's or step's energy was checked. On Al₂O₃ on Al₀.₂₅Ga₀.₇₅N(0001): The disorder of so small a cell leaves a built-in field of about 0.6 V/nm in the film, in HSE06, which shifts its levels with depth. The Al₂O₃ has partly ordered, following the crystal, with its O in five planes, so it is no true glass, though its band edges are taken as the glass's."}], "members": [{"member": "0%: a vacancy of N, with GaN", "note": "In r²SCAN another route's end, with the products placed otherwise, lies 0.38 eV under this one's, so the barrier from there is that much higher. The two paths differ in whether Ga29–H286 and Al178–O217 change, so some of the functionals' spread may come from that.", "HSE06": 0.41, "HISS": 0.46, "r²SCAN": 0.31}, {"member": "25%: a vacancy of N, with Al₀.₂₅Ga₀.₇₅N", "note": "In r²SCAN another route's end, with the products placed otherwise, lies 0.48 eV under this one's, so the barrier from there is that much higher. The two paths differ in whether Ga29–H286 changes, so some of the functionals' spread may come from that.", "HSE06": 0.37, "HISS": 0.43, "r²SCAN": 0.27}], "agreement": {"margin": 0.05, "all methods": {"on_each_member's_sign": {"agree": 2, "disagree": 0}, "on_each_pair's_order": {"agree": 0, "disagree": 0, "too_close_to_tell": 1}}, "HISS against HSE06": {"on_each_member's_sign": {"agree": 2, "disagree": 0}, "on_each_pair's_order": {"agree": 0, "disagree": 0, "too_close_to_tell": 1}, "mean_difference": 0.055, "mean_absolute_difference_as_percent_of_the_mean_size": 14.1, "mean_absolute_difference_in_changes_between_members_as_percent_of_their_mean_size": null}, "r²SCAN against HSE06": {"on_each_member's_sign": {"agree": 2, "disagree": 0}, "on_each_pair's_order": {"agree": 0, "disagree": 0, "too_close_to_tell": 1}, "mean_difference": -0.1, "mean_absolute_difference_as_percent_of_the_mean_size": 25.6, "mean_absolute_difference_in_changes_between_members_as_percent_of_their_mean_size": null}}}, {"quantity": "the reaction energy, in eV", "methods_and_checks": [{"for": ["0%: a vacancy of N, with GaN"], "about": "Plane-wave PAW DFT, with waves that fade out about a cutoff of 510 eV and end at 561, the one k-point (¼, ¼, ¼) and 0.01 eV of Gaussian smearing. A learned potential proposed each route, and r²SCAN and HSE06 each relaxed its ends and its elastic band, unless a member's note says otherwise. The other hybrids are single points on HSE06's path, and the other functionals on r²SCAN's. Each member has its own lowest route, so the partner atoms can differ, as well as what the series changes. A route has a start and an end. Each is this route's own local minimum, with the reactants or the products side by side, and their lowest form can lie well under it. Against 10 measured activation energies of H₂'s reaction with dangling bonds and of the H's loss, with zero-point terms, HSE06 was 0.35 eV off on average (16% of their size). That missed our marks, but beat predicting no change between like cases. The others' mean misses were: HISS 0.36 eV (17%), r²SCAN 0.39 eV (18%). At the Si and Ge of a channel, its barriers counted from H₂ in the gas were on average 0.33 eV too low (21%), and its energies to free an H atom 0.48 eV too high (18%). Some of the measured barriers count from H₂ dissolved in the oxide, which could move that first error by 0.1 eV (6%) either way. Those are all in Si, SiGe, SiC or SiO₂, and no other material's, passivant's or step's energy was checked. On Al₂O₃ on GaN(0001): The disorder of so small a cell leaves a built-in field of about 0.9 V/nm in the film, in HSE06, which shifts its levels with depth. The Al₂O₃ has partly ordered, following the crystal, with its O in five planes, so it is no true glass, though its band edges are taken as the glass's."}, {"for": ["25%: a vacancy of N, with Al₀.₂₅Ga₀.₇₅N"], "about": "Plane-wave PAW DFT, with waves that fade out about a cutoff of 510 eV and end at 561, the one k-point (¼, ¼, ¼) and 0.01 eV of Gaussian smearing. A learned potential proposed each route, and r²SCAN and HSE06 each relaxed its ends and its elastic band, unless a member's note says otherwise. The other hybrids are single points on HSE06's path, and the other functionals on r²SCAN's. Each member has its own lowest route, so the partner atoms can differ, as well as what the series changes. A route has a start and an end. Each is this route's own local minimum, with the reactants or the products side by side, and their lowest form can lie well under it. Against 10 measured activation energies of H₂'s reaction with dangling bonds and of the H's loss, with zero-point terms, HSE06 was 0.35 eV off on average (16% of their size). That missed our marks, but beat predicting no change between like cases. The others' mean misses were: HISS 0.36 eV (17%), r²SCAN 0.39 eV (18%). At the Si and Ge of a channel, its barriers counted from H₂ in the gas were on average 0.33 eV too low (21%), and its energies to free an H atom 0.48 eV too high (18%). Some of the measured barriers count from H₂ dissolved in the oxide, which could move that first error by 0.1 eV (6%) either way. Those are all in Si, SiGe, SiC or SiO₂, and no other material's, passivant's or step's energy was checked. On Al₂O₃ on Al₀.₂₅Ga₀.₇₅N(0001): The disorder of so small a cell leaves a built-in field of about 0.6 V/nm in the film, in HSE06, which shifts its levels with depth. The Al₂O₃ has partly ordered, following the crystal, with its O in five planes, so it is no true glass, though its band edges are taken as the glass's."}], "members": [{"member": "0%: a vacancy of N, with GaN", "note": "In r²SCAN another route's end, with the products placed otherwise, lies 0.38 eV under this one's, so the barrier from there is that much higher. The two paths differ in whether Ga29–H286 and Al178–O217 change, so some of the functionals' spread may come from that.", "HSE06": 1.58, "HISS": 1.71, "r²SCAN": 1.7}, {"member": "25%: a vacancy of N, with Al₀.₂₅Ga₀.₇₅N", "note": "In r²SCAN another route's end, with the products placed otherwise, lies 0.48 eV under this one's, so the barrier from there is that much higher. The two paths differ in whether Ga29–H286 changes, so some of the functionals' spread may come from that.", "HSE06": 1.58, "HISS": 1.7, "r²SCAN": 1.7}], "agreement": {"margin": 0.05, "all methods": {"on_each_member's_sign": {"agree": 2, "disagree": 0}, "on_each_pair's_order": {"agree": 0, "disagree": 0, "too_close_to_tell": 1}}, "HISS against HSE06": {"on_each_member's_sign": {"agree": 2, "disagree": 0}, "on_each_pair's_order": {"agree": 0, "disagree": 0, "too_close_to_tell": 1}, "mean_difference": 0.125, "mean_absolute_difference_as_percent_of_the_mean_size": 7.9, "mean_absolute_difference_in_changes_between_members_as_percent_of_their_mean_size": null}, "r²SCAN against HSE06": {"on_each_member's_sign": {"agree": 2, "disagree": 0}, "on_each_pair's_order": {"agree": 0, "disagree": 0, "too_close_to_tell": 1}, "mean_difference": 0.12, "mean_absolute_difference_as_percent_of_the_mean_size": 7.6, "mean_absolute_difference_in_changes_between_members_as_percent_of_their_mean_size": null}}}]}